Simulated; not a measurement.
{"formula": "ZnFeIrO6", "space_group": "P-31c", "property": "dielectric response", "method": {"name": "PBEsol+U (U = 3.5 eV on Fe and 2.5 eV on Ir) perturbation theory, at 0 K, in its magnetic order and averaged over that order's domains", "program": "dft", "known_error": "In our tests of PBEsol on magnetic insulators, nearly all with a U, the electronic permittivity was typically 17% above the measured one (17 crystals, whose mean errors ran from 5 to 40%), and the static one typically 15% off, mostly too high, and at worst by about 43% (19, many measured at room temperature), but no tested crystal had a moment on a 4d or 5d metal."}, "notes": ["The values leave out spin–orbit coupling.", "The remaining notes are on the crystal's structure and ground state.", "The magnetic orders were compared without spin–orbit coupling, which is strong on Ir, and can change which is lowest.", "r²SCAN+U can choose the wrong magnetic order, or give one to a crystal that really has none."], "caution": "Some of these results are doubtful; see the notes after them.", "values": {"static_permittivity": null, "electronic_permittivity": null, "ionic_permittivity": null, "refractive_index": null, "principal_refractive_indices": null, "birefringence": null, "reflectance_below_the_gap": null, "electronic_polarisability_Å3_per_formula_unit": null, "static_permittivity_tensor": null, "electronic_permittivity_tensor": null, "born_charges_e": null, "infrared_active_frequencies_cm-1": null, "permittivity_that_each_adds": null, "other_optical_frequencies_cm-1": null, "highest_polar_longitudinal_frequency_cm-1": null}, "structure": {"cell": {"a": 5.008, "c": 8.799}, "sites": [["Zn", "2b", 0, 0, 0], ["Fe", "2c", "1/3", "2/3", 0.25], ["Ir", "2d", "2/3", "1/3", 0.25], ["O", "12i", 0.0035, 0.3527, 0.6318]], "relaxed_in": "r²SCAN+U (U = 2.5 eV on Fe)", "starting_structure": "a calculated one from the Alexandria database"}, "ground_state": {"method": "r²SCAN+U", "program": "dft", "energy_above_hull_meV_per_atom": 120, "magnetic_order": "antiferromagnetic", "kind_of_order_is_decided_in_this_method": false}, "notes_on_the_results": {"notes": ["In r²SCAN+U the gap is under 0.3 eV, so the crystal was relaxed again in PBEsol+U, with a U of 3.5 eV on Fe and 2.5 eV on Ir. These results are for that crystal, and the structure that is given is the one from which it began. The new cell is 1.2% smaller, and its gap on the k-mesh is 0.07 eV.", "The numbers that follow are only as calculated, and are too unsure to count as results. In PBEsol+U the gap is only 0.06 eV, under our limit of 0.1 eV, below which the response to a field may not be converged.", "The k-mesh may be coarse for the vibrations. It wasn't refined further, since a small error in their forces would change the static permittivity by under 4%.", "Electronic permittivity ε∞, with the ions held: 36.28 in the plane of a and b and 20.40 along c, with a mean of 30.99. Well below the gap and above the vibrations, the mean gives a refractive index of 5.566, and the birefringence is 1.506, with the lower index for a field along c. The least direct gap is only 0.23 eV in PBEsol+U, whose gaps are usually too narrow, so the electronic permittivity and the figures that grow with it may be too large. In our tests r²SCAN's ε∞ was 7% above measurement in GaAs, but 29% in Cu₂O, whose band edge has d states.", "Born charges in e, as means over directions: Zn +2.78 (principal values +2.44, +2.44 and +3.44), Fe +4.62 (principal values +0.25, +6.80 and +6.80), Ir +7.47 (principal values +4.60, +8.90 and +8.90), O −2.48 (principal values −4.92, −1.77 and −0.74).", "Static permittivity, with the ions free and the cell held: 59.6 in the plane of a and b and 29.0 along c, with a mean of 49.4. Of the 18.4 that the ions add to the mean permittivity, 6.74 comes from the vibration at 459 cm⁻¹ (kinetic energy 87% O), 5.89 from that at 284 cm⁻¹ (88% O) and 1.56 from that at 144 cm⁻¹ (75% Zn, 13% O and 11% Ir). The lowest vibration that adds 0.1 or more is at 142 cm⁻¹ (92% Zn), and adds 0.87. The polar vibrations' mean frequency, weighted by what each adds and taken over inverse squares, is 251 cm⁻¹.", "Optical vibrations at Γ, without the longitudinal shift, run from 76 to 672 cm⁻¹, and number 51. The lowest optical vibration's kinetic energy is 59% Ir, 23% O and 17% Fe, and the highest one's 100% O. With the field that a long polar wave brings, the polar vibrations reach 629 cm⁻¹ at most, so the highest frequency is still the 672 of one that isn't polar.", "The remaining notes are on the crystal's structure and ground state.", "The magnetic order is undecided, since the states that were compared may fill their orbitals differently.", "In its magnetic order, a distortion strains the crystal by up to 1.7% and shifts atoms by up to 0.08 Å, which is averaged out in the structure that is given.", "The ground state's band edges weren't searched for again with spin–orbit coupling, so its gap with that may be too wide.", "The crystal has moments on Ir, which has no U, and in our tests on such compounds so narrow a gap in r²SCAN+U was typically a seventh of HSE06's."]}, "run_times": {"this_property": ["PBEsol+U single point, 6 runs (36 atoms, 24 k-points, spin-polarised): 19 to 37 s each on 4 vCPUs (AMD EPYC), summing to 2.5 min.", "PBEsol+U single point, 2 runs (36 atoms, spin-polarised): 30 s (224 k-points) and 34 s (128 k-points) on 16 vCPUs (AMD EPYC).", "PBEsol+U search for the lowest filling of the orbitals (36 atoms, 12 k-points, spin-polarised, light settings): 2.2 min on 4 vCPUs (AMD EPYC).", "PBEsol+U relaxation (36 atoms, 54 k-points, spin-polarised, 7 steps): 39 s on 16 vCPUs (AMD EPYC).", "PBEsol+U single point with band energies, 3 runs (36 atoms, 224 k-points, spin-polarised): from 35 s (bands at 56 k-points) to 1.9 min (bands at 200 k-points) on 16 vCPUs (AMD EPYC), summing to 3.2 min.", "PBEsol+U DFPT Γ-point phonons, permittivity and Born charges with their ground state (36 atoms, 108 k-points, further k-points of its own for the field's response, spin-polarised): 13 min on 16 vCPUs (AMD EPYC).", "Together these used 5.2 vCPU-hours."]}}